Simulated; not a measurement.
{"material": "amorphous SiO₂/largely crystalline HfO₂ with an oxide layer of 50% Mo and 50% Yb", "family": "dipole layers between amorphous silica and largely crystalline hafnia", "design": {"dopant": "Yb", "codopant": "Mo", "share": 50}, "added_cations_1e14_per_cm2": {"Mo": 3.63, "Yb": 3.63}, "method": "Learned potentials made this structure. NEP89 quenched the two films, and PET-MAD relaxed them, and then, with every mass set to 25 u, melted the middle of the stack at 5000 K, held it at 3200 K for 4.5 ps, cooled it to 1400 K in 9 ps and then to 100 K, and relaxed it. r²SCAN in VASP at 420 eV (PAW, Γ point, dipole correction) then relaxed it for up to 12 steps, towards 0.12 eV/Å. Atoms tagged 0 stayed where the potentials put them, and those tagged 2 moved as one body. A threshold shift is the vacuum step of a blank, which is the same stack with a layer of HfO₂, less this stack's. The learned potential is poor for open 4f shells, so it melted Lu in place of Yb, and only the DFT relaxation tells the two apart. There Yb is trivalent, with its 4f electrons held in the core, so their levels are left out of the gap. Our DFT code has no PAW file of Eu, Gd or Yb with 4f in the core, so VASP calculated these cells. The undoped ones are our DFT code's.", "check_against_measurements": "This method missed its check: for six elements, differences between mean shifts were 0.32 V off, where 0.25 was allowed and predicting no change gives 0.44. That supports a large change's direction, and not its size. The other quantities are unchecked. No measured shift was compared for Mo. No measured shift was compared for Yb.", "limits": "There is no silicon channel, gate metal or fixed charge, and the layer was put at the interface by hand. The potentials have no explicit long-range electrostatics. PET-MAD's energies favour large dipoles more than r²SCAN's do, so it probably exaggerates differences between layers. The slab's free faces can set its gap. The melt's height is fixed by an assumed volume for each oxide, which the added thickness mostly repeats.", "note": "This is one small glass. Its step scatters from glass to glass by 0.6 to 1.2 V, depending on the layer, so only the mean of many is a prediction. A state's shares are of its weight inside VASP's PAW spheres, and another division would give other shares.", "zero_of_the_shifts": "The blank only adds HfO₂ to HfO₂, which should shift nothing, yet its vacuum step lies 0.26 ± 0.05 V from that of the stack with no layer, for an unknown cause. So the zero of these shifts is unsure by about that much, and those from the blank were mostly more negative than the measured ones. This layer's mean shift is negative from the blank and positive from the stack with no layer, so the calculation doesn't show which way it moves a threshold.", "threshold_shift_of_all_cells_V": {"mean": -0.118, "standard_error": 0.078, "cells": 128, "mean_from_the_stack_with_no_layer": 0.147}, "r2SCAN": {"vacuum_step_hafnia_less_silica_eV": -2.55, "slab_gap_eV": 1.443, "highest_filled_state_shares": {"O": 0.95, "Si": 0.01, "Hf": 0.0, "Mo": 0.0, "Yb": 0.04}, "lowest_empty_state_shares": {"O": 0.23, "Si": 0.0, "Hf": 0.03, "Mo": 0.71, "Yb": 0.03}, "threshold_shift_V": 1.006, "largest_force_left_eV_per_angstrom": 0.36, "dopants": {"Mo": {"effective_coordination_number": 3.93, "oxygen_bond_angstrom": 1.785, "share_of_its_oxygens_on_Si": 0.24, "share_of_its_oxygens_on_Hf": 0.35}, "Yb": {"effective_coordination_number": 4.35, "oxygen_bond_angstrom": 2.138, "share_of_its_oxygens_on_Si": 0.56, "share_of_its_oxygens_on_Hf": 0.33}}, "Si_O_Si_bridges": 42, "oxygens_on_one_Si": 12, "O_O_bonds": 0}, "structure_from_the_learned_potentials": {"cell_angstrom": [10.5, 10.5, 30.0], "elements": "O Si Si Si O O O Si O O O O O O O Si O O Si Si O O Si O O Si O O Si O Si O Si O Si O O O Si O O O O O Si Si O O O Si O O O O Si O O Si O O O O O Si O Si O Si Si Si O O O O O Hf O Hf O O Hf Hf Hf Hf Hf O O O Hf O O O O Hf O Hf O O O O O O O O O O O O O Hf O Hf Hf O Hf Hf O O O O Hf Hf O O O Hf O O Hf O Hf Hf Hf O O O Hf O O O O Hf O O O O Mo O Mo O O O O O Mo Yb O O Yb O O Yb Mo O Yb O O O O O", "tags": "11101010011010101100010010001110100001111110111101101010100001010011101011112111111121212122222122121222122212212221111121112221112222112212212111111111111111111111111111", "positions_angstrom": [[1.932, 5.93, 12.14], [6.514, 8.626, 10.423], [2.538, 5.874, 10.624], [6.634, 8.382, 7.476], [4.587, 4.776, 16.024], [3.826, 2.789, 8.791], [1.421, 8.12, 13.485], [9.465, 2.589, 8.244], [0.504, 2.255, 7.78], [8.781, 8.151, 13.384], [1.104, 5.696, 9.78], [0.215, 10.23, 7.737], [2.181, 9.192, 10.981], [9.564, 5.928, 6.056], [3.898, 8.244, 12.759], [0.152, 10.073, 6.102], [6.414, 2.688, 12.899], [3.608, 4.72, 10.437], [8.408, 1.641, 5.807], [4.251, 2.934, 7.251], [5.741, 6.997, 7.478], [5.352, 0.1, 13.271], [5.97, 5.375, 7.399], [7.142, 5.053, 6.335], [3.392, 7.18, 10.277], [5.689, 0.572, 6.069], [8.088, 7.968, 6.932], [10.138, 7.206, 8.367], [1.145, 10.381, 11.366], [0.086, 6.03, 13.945], [7.187, 5.489, 10.11], [8.391, 1.663, 7.442], [3.133, 3.175, 10.188], [6.766, 9.087, 8.918], [2.854, 0.858, 6.114], [1.548, 0.157, 5.442], [4.211, 0.313, 5.399], [1.091, 0.681, 9.958], [10.202, 6.53, 9.833], [3.391, 6.628, 14.666], [1.572, 3.209, 9.941], [10.34, 7.222, 11.34], [6.75, 4.531, 11.293], [4.683, 4.481, 6.952], [0.743, 6.897, 12.695], [3.617, 8.506, 11.189], [5.071, 10.099, 19.765], [9.3, 2.475, 9.833], [3.076, 2.492, 6.19], [4.815, 5.835, 14.819], [8.885, 5.549, 10.09], [6.43, 4.784, 8.834], [7.59, 9.336, 11.37], [9.149, 4.119, 7.847], [2.956, 8.119, 14.063], [2.651, 0.53, 7.725], [5.007, 9.143, 10.7], [9.586, 7.378, 6.833], [9.504, 0.503, 5.408], [8.792, 3.213, 5.408], [6.974, 1.133, 5.218], [3.47, 2.352, 11.54], [6.045, 9.573, 6.563], [2.402, 2.158, 12.829], [5.433, 1.809, 7.105], [8.686, 4.574, 6.353], [10.139, 9.945, 11.814], [8.744, 9.483, 12.51], [6.571, 4.331, 12.87], [1.196, 0.878, 8.359], [6.699, 7.0, 10.436], [10.424, 8.464, 5.936], [5.942, 9.381, 16.519], [3.989, 0.89, 17.402], [6.991, 8.21, 18.814], [1.288, 6.716, 19.175], [10.033, 1.287, 22.967], [3.016, 4.217, 20.626], [8.091, 5.034, 20.476], [8.435, 2.639, 21.172], [8.386, 6.533, 19.142], [4.575, 1.597, 19.18], [9.885, 9.056, 20.67], [6.475, 8.969, 20.613], [6.533, 5.066, 24.355], [5.043, 3.25, 17.972], [4.784, 9.018, 24.72], [1.241, 2.781, 21.113], [4.784, 7.65, 23.249], [2.586, 8.397, 18.825], [3.029, 3.815, 22.769], [6.533, 6.534, 22.961], [10.036, 3.815, 22.772], [10.032, 5.064, 24.358], [3.031, 1.286, 22.964], [8.553, 1.322, 19.498], [4.78, 3.769, 24.72], [1.286, 9.014, 24.721], [4.718, 7.27, 17.413], [10.032, 6.534, 22.965], [4.769, 7.923, 21.143], [1.285, 3.768, 24.732], [1.282, 0.957, 24.782], [8.283, 0.961, 24.781], [1.09, 3.095, 12.69], [8.279, 6.212, 24.779], [6.54, 3.813, 22.772], [4.784, 0.959, 24.774], [5.045, 4.948, 20.21], [4.783, 2.4, 23.248], [6.54, 9.063, 22.766], [1.307, 1.616, 19.287], [1.282, 7.649, 23.246], [1.282, 6.211, 24.779], [8.284, 7.651, 23.247], [4.84, 5.216, 18.11], [6.652, 2.03, 19.46], [10.034, 2.735, 19.094], [8.068, 10.231, 20.638], [2.97, 5.568, 18.949], [10.033, 10.311, 24.352], [3.181, 9.125, 20.578], [1.297, 5.345, 20.819], [2.789, 0.503, 20.098], [3.035, 6.535, 22.965], [6.535, 10.315, 24.351], [10.035, 9.064, 22.765], [2.865, 2.902, 19.131], [6.542, 3.678, 20.697], [6.796, 5.792, 18.072], [1.282, 2.402, 23.256], [8.285, 2.404, 23.254], [3.032, 10.311, 24.351], [8.288, 3.769, 24.73], [9.994, 7.951, 19.04], [6.131, 6.794, 15.218], [3.032, 5.064, 24.356], [6.536, 1.286, 22.961], [9.615, 5.048, 16.143], [4.785, 6.211, 24.782], [8.286, 9.018, 24.722], [10.07, 4.104, 20.608], [3.032, 9.063, 22.764], [1.297, 8.1, 21.031], [1.83, 0.632, 12.602], [3.082, 9.182, 15.22], [10.104, 0.496, 16.454], [10.106, 5.459, 18.996], [6.464, 7.808, 16.994], [1.168, 0.76, 17.448], [10.174, 9.501, 15.649], [7.852, 4.846, 13.64], [8.25, 7.688, 21.042], [8.201, 7.483, 16.634], [6.56, 1.117, 13.802], [3.648, 9.331, 17.14], [6.123, 1.617, 15.429], [9.888, 1.747, 15.332], [4.172, 2.553, 15.998], [5.22, 5.036, 13.461], [4.703, 2.611, 21.128], [10.482, 3.642, 11.046], [0.747, 5.395, 15.735], [8.69, 0.53, 17.667], [8.415, 6.556, 14.635], [8.163, 0.244, 13.47], [1.238, 6.574, 16.968], [3.239, 2.26, 14.195], [1.71, 4.0, 15.962], [10.437, 0.322, 20.051]]}, "structure_after_r2SCAN": {"cell_angstrom": [10.5, 10.5, 30.0], "elements": "O Si Si Si O O O Si O O O O O O O Si O O Si Si O O Si O O Si O O Si O Si O Si O Si O O O Si O O O O O Si Si O O O Si O O O O Si O O Si O O O O O Si O Si O Si Si Si O O O O O Hf O Hf O O Hf Hf Hf Hf Hf O O O Hf O O O O Hf O Hf O O O O O O O O O O O O O Hf O Hf Hf O Hf Hf O O O O Hf Hf O O O Hf O O Hf O Hf Hf Hf O O O Hf O O O O Hf O O O O Mo O Mo O O O O O Mo Yb O O Yb O O Yb Mo O Yb O O O O O", "tags": "11101010011010101100010010001110100001111110111101101010100001010011101011112111111121212122222122121222122212212221111121112221112222112212212111111111111111111111111111", "positions_angstrom": [[1.898, 5.981, 12.128], [6.446, 8.628, 10.411], [2.465, 5.874, 10.603], [6.634, 8.382, 7.476], [4.506, 4.753, 16.0], [3.826, 2.789, 8.791], [1.358, 8.116, 13.506], [9.465, 2.589, 8.244], [0.504, 2.255, 7.78], [8.692, 8.069, 13.384], [1.005, 5.614, 9.818], [0.215, 10.23, 7.737], [2.118, 9.211, 11.059], [9.564, 5.928, 6.056], [3.856, 8.136, 12.7], [0.152, 10.073, 6.102], [6.4, 2.652, 12.873], [3.547, 4.73, 10.43], [8.408, 1.641, 5.807], [4.251, 2.934, 7.251], [5.741, 6.997, 7.478], [5.218, 0.071, 13.208], [5.97, 5.375, 7.399], [7.142, 5.053, 6.335], [3.253, 7.205, 10.192], [5.689, 0.572, 6.069], [8.088, 7.968, 6.932], [10.138, 7.206, 8.367], [1.044, 10.386, 11.377], [0.019, 6.013, 13.91], [7.134, 5.507, 10.118], [8.391, 1.663, 7.442], [3.118, 3.17, 10.176], [6.766, 9.087, 8.918], [2.854, 0.858, 6.114], [1.548, 0.157, 5.442], [4.211, 0.313, 5.399], [1.026, 0.64, 9.951], [10.146, 6.526, 9.825], [3.29, 6.558, 14.62], [1.552, 3.154, 9.958], [10.302, 7.242, 11.319], [6.732, 4.542, 11.308], [4.683, 4.481, 6.952], [0.682, 6.911, 12.682], [3.544, 8.49, 11.146], [4.811, 10.077, 19.689], [9.296, 2.5, 9.836], [3.076, 2.492, 6.19], [4.719, 5.774, 14.763], [8.814, 5.59, 10.084], [6.43, 4.784, 8.834], [7.501, 9.326, 11.39], [9.149, 4.119, 7.847], [2.914, 8.066, 14.01], [2.651, 0.53, 7.725], [4.927, 9.133, 10.648], [9.586, 7.378, 6.833], [9.504, 0.503, 5.408], [8.792, 3.213, 5.408], [6.974, 1.133, 5.218], [3.467, 2.342, 11.523], [6.045, 9.573, 6.563], [2.379, 2.195, 12.794], [5.433, 1.809, 7.105], [8.686, 4.574, 6.353], [10.048, 9.918, 11.861], [8.648, 9.43, 12.541], [6.51, 4.292, 12.865], [1.196, 0.878, 8.359], [6.607, 7.001, 10.446], [10.424, 8.464, 5.936], [5.821, 9.335, 16.49], [3.788, 0.88, 17.38], [6.738, 8.162, 18.775], [1.053, 6.713, 19.094], [9.775, 1.327, 22.88], [2.769, 4.226, 20.552], [7.847, 5.029, 20.366], [8.176, 2.659, 21.101], [8.159, 6.539, 19.035], [4.329, 1.586, 19.155], [9.627, 9.062, 20.588], [6.228, 8.946, 20.522], [6.275, 5.106, 24.269], [4.816, 3.258, 18.004], [4.526, 9.058, 24.633], [0.982, 2.798, 21.054], [4.526, 7.69, 23.163], [2.373, 8.378, 18.758], [2.77, 3.855, 22.683], [6.274, 6.574, 22.874], [9.778, 3.855, 22.686], [9.774, 5.104, 24.272], [2.772, 1.326, 22.878], [8.305, 1.338, 19.434], [4.522, 3.809, 24.634], [1.027, 9.054, 24.635], [4.531, 7.248, 17.348], [9.774, 6.574, 22.878], [4.516, 7.94, 21.081], [1.026, 3.808, 24.646], [1.024, 0.997, 24.695], [8.024, 1.001, 24.694], [1.147, 3.241, 12.718], [8.021, 6.252, 24.692], [6.282, 3.853, 22.686], [4.526, 0.999, 24.687], [4.788, 4.97, 20.176], [4.525, 2.44, 23.162], [6.282, 9.103, 22.68], [1.052, 1.629, 19.253], [1.024, 7.689, 23.16], [1.023, 6.251, 24.693], [8.025, 7.691, 23.161], [4.608, 5.217, 18.076], [6.4, 2.004, 19.441], [9.79, 2.754, 19.051], [7.81, 10.218, 20.515], [2.735, 5.565, 18.888], [9.774, 10.351, 24.266], [2.929, 9.125, 20.505], [1.049, 5.352, 20.732], [2.536, 0.5, 20.053], [2.776, 6.575, 22.878], [6.277, 10.355, 24.265], [9.777, 9.104, 22.679], [2.613, 2.894, 19.085], [6.291, 3.693, 20.613], [6.554, 5.752, 18.04], [1.024, 2.442, 23.169], [8.026, 2.444, 23.167], [2.774, 10.351, 24.265], [8.03, 3.809, 24.644], [9.768, 7.954, 18.979], [6.012, 6.763, 15.166], [2.773, 5.104, 24.27], [6.278, 1.326, 22.875], [9.609, 4.865, 16.048], [4.526, 6.251, 24.696], [8.028, 9.058, 24.636], [9.812, 4.13, 20.531], [2.774, 9.103, 22.678], [1.05, 8.116, 20.962], [1.681, 0.728, 12.577], [3.106, 9.119, 15.168], [9.87, 0.583, 16.385], [9.88, 5.465, 18.916], [6.293, 7.724, 16.916], [0.905, 0.864, 17.408], [9.972, 9.566, 15.614], [7.738, 4.841, 13.704], [8.015, 7.702, 20.981], [8.073, 7.332, 16.705], [6.433, 1.069, 13.774], [3.543, 9.312, 17.113], [5.972, 1.573, 15.396], [9.693, 1.81, 15.22], [4.018, 2.538, 15.988], [5.124, 4.961, 13.421], [4.45, 2.636, 21.064], [10.482, 3.664, 11.049], [0.734, 5.273, 15.656], [8.44, 0.624, 17.585], [8.402, 6.496, 14.696], [8.028, 0.144, 13.537], [1.086, 6.51, 16.889], [3.231, 2.231, 14.147], [1.764, 3.934, 15.994], [10.172, 0.335, 19.992]]}, "run_times": ["melt and quench of 2 cells with the learned potential PET-MAD, 64 runs (170 atoms): 2,215 to 4,688 s each on 4 vCPUs (AMD EPYC, Intel Xeon).", "r²SCAN relaxation in VASP, 128 runs (170 atoms): 1,305 to 7,396 s each on 16 vCPUs (AMD EPYC, Intel Xeon).", "HSE06 single point in VASP, 4 runs (170 atoms): 1,923 to 3,424 s each on 16 vCPUs (AMD EPYC, Intel Xeon)."]}